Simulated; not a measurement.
{"guest": "O", "face": "Pt(111)", "about": "O on the face and between the atoms under it. That bears on whether it gathers at the face of a growing film of Pt, or is buried in it.", "coverage": "2 O atoms in the cell, or 4.2 on each nm². One goes under the face while the others stay on their sites.", "method": "Plane-wave PAW DFT in VASP 6.6.1, with its usual datasets at 450 eV. rev-vdW-DF2 made the structures, from the proposals of the learned potential PET-MAD. RPBE, BEEF-vdW and r²SCAN+rVV10 are single points on those, with all lengths scaled to each one's own lattice. The face is an ideal one, in a small cell with no other defect, and energies are electronic unless they say otherwise. The slab is Pt42, 11.4 Å thick with its lowest 14 atoms held, in a cell of 0.47 nm² by 24.9 Å. Its k-mesh is 3×3 for structures and 5×5 for energies, which are extrapolated from a Gaussian smearing of 0.2 eV, and have a dipole correction. The slab's runs have no spin, and each state was tested for a magnet from one start in rev-vdW-DF2. Against rev-vdW-DF2's, lengths are +1.0% in RPBE, +1.1% in BEEF-vdW, -0.4% in r²SCAN+rVV10. A depth is measured from the surface that a ball of radius 4 Å traces as it rolls over the film's nuclei. An atom is on the face where that is negative, shallow down to 2.15 Å, and deep from there to 4.3 Å.", "search": "PET-MAD relaxed 64 layers on the lone atom's sites, and DFT 3 of them. The layer is the lowest whose atoms all stay apart and on the face. The atom that goes under is PET-MAD's most weakly bound, among those whose removal moves no other by over 0.9 Å, if there are any. PET-MAD relaxed 322 starts of that atom, on the face and under it, and found 25 minima that leave the other atoms on their sites. DFT relaxed the lowest few of each zone, and also started in up to three shallow holes where PET-MAD has no minimum. A zone's state is the lowest that ended there. Any structure in which whole planes of the film had slid was set aside, even if lower, since these values are for the unfaulted film. PET-MAD then tried 53 bands between near minima, and 48 pushes of the atom. A top is the highest saddle that DFT converged on the lowest route that was found between two states, and was followed down on both sides. A route may begin at any site on the face whose depth is less than −0.8 Å, since moves along the face are taken to be easier. A lower state or route may exist, and a hop this near the face needn't have the bulk's barrier.", "known_errors": ["Our check against measurements, mostly quoted ones, had only lone atoms in pure metals, with no halogen and only two on a lattice site. It added the interstitials' zero-point energies. For the deepest H's energy against the enthalpy of solution in the bulk, in 14 cases (H), rev-vdW-DF2 was off by a mean 0.11 eV (24% of their mean size), and by 21% in the changes between them, which met our mark. The first figure is 42% in RPBE, 52% in BEEF-vdW and 23% in r²SCAN+rVV10. For the face's state against the deepest, beside the enthalpy of segregation, in 15 cases (C, S, Si and H), rev-vdW-DF2 was off by a mean 0.29 eV (23% of their mean size), and by 56% in the changes between them, which missed our mark. The first figure is 25% in RPBE, 25% in BEEF-vdW and 30% in r²SCAN+rVV10. Those on a lattice site were off by 0.70 eV (50%) and 0.75 eV (79%), against measurements that we had marked beforehand as weak.", "For the barriers against measured ones, most of which are of diffusion in the bulk and were set beside the inner hop's, in 15 cases (C, H, N and O), rev-vdW-DF2 was off by a mean 0.24 eV (18% of their mean size), and by 34% in the changes between them, which missed our mark. The first figure is 17% in RPBE, 19% in BEEF-vdW and 19% in r²SCAN+rVV10.", "In random samples, the differences between a case's states and tops moved by a mean 0.01 eV (1% of their mean size) and at most 0.10 eV, in 174 cases, with two more k-points each way in rev-vdW-DF2. Lone atoms' formation energies then moved by a mean 0.01 eV (1% of their mean size) and at most 0.14 eV, in 171 cases. The Bader charges' grid wasn't tested.", "Our DFT code, a second code with its own datasets, differed on the energies between states and tops by a mean 0.02 eV (1% of their mean size) and at most 0.14 eV, in 122 cases, and in r²SCAN+rVV10 by a mean 0.02 eV (1% of their mean size) and at most 0.15 eV, in 122 cases. It didn't repeat the formation energies.", "On lattice sites, a larger slab moved those differences in rev-vdW-DF2 by a mean 0.11 eV (13% of their mean size) and at most 0.53 eV, in 18 cases, and the formation energies by a mean 0.09 eV (5% of their mean size) and at most 0.59 eV, in 20 cases.", "Between the atoms, a larger slab moved those differences in rev-vdW-DF2 by a mean 0.08 eV (4% of their mean size) and at most 0.37 eV, in 9 cases, and the formation energies by a mean 0.05 eV (4% of their mean size) and at most 0.20 eV, in 9 cases.", "With three times the starts, on the same potential, 1 of 119 states and 1 of 15 tops were new or over 0.05 eV lower."], "states": {"on the face": {"mean_formation_energy_eV": {"from": "H2O less H2, in the gas", "rev-vdW-DF2": 1.2, "RPBE": 1.56, "BEEF-vdW": 1.38, "r²SCAN+rVV10": 1.21, "range": "0.36 eV, 27% of their mean size", "signs": "agree"}, "in_rev-vdW-DF2": {"depth_Å": -1.48, "height_over_the_clean_face's_outermost_atoms_Å": 1.2, "nearest_neighbours_Å": {"Pt": [2.03, 2.04, 2.07]}, "nearest_other_guest_Å": 2.96, "bader_charge_e": -0.65, "largest_move_of_a_film_atom_Å": 0.16, "strain_energy_of_the_film_without_its_guests_on_the_structures_mesh_eV": 0.35, "wavenumbers_cm-1": "376 390 438", "it_and_its_neighbours_Å": "O 0.00 0.00 1.20; Pt -1.66 0.25 0.06; Pt 1.16 1.21 0.05; Pt 0.49 -1.69 0.11; O 2.22 -1.95 1.21"}}, "shallow": {"energy_over_that_on_the_face_eV": {"rev-vdW-DF2": 1.39, "RPBE": 1.34, "BEEF-vdW": 1.21, "r²SCAN+rVV10": 1.32, "range": "0.18 eV, 14% of their mean size", "signs": "agree"}, "in_rev-vdW-DF2": {"depth_Å": 0.12, "height_over_the_clean_face's_outermost_atoms_Å": -0.3, "nearest_neighbours_Å": {"Pt": [1.95, 2.0, 2.01, 2.1]}, "nearest_other_guest_Å": 3.92, "bader_charge_e": -0.77, "largest_move_of_a_film_atom_Å": 0.59, "strain_energy_of_the_film_without_its_guests_on_the_structures_mesh_eV": 1.76, "wavenumbers_cm-1": "407 560 598", "it_and_its_neighbours_Å": "O 0.00 0.00 -0.30; Pt 1.73 -0.28 0.57; Pt -1.28 -1.48 0.10; Pt -0.68 1.84 0.15; Pt 0.03 0.04 -2.40; O 3.46 -0.49 1.47"}}, "deep": {"energy_over_that_on_the_face_eV": {"rev-vdW-DF2": 2.36, "RPBE": 2.33, "BEEF-vdW": 2.19, "r²SCAN+rVV10": 2.31, "range": "0.17 eV, 7% of their mean size", "signs": "agree"}, "in_rev-vdW-DF2": {"depth_Å": 3.76, "height_over_the_clean_face's_outermost_atoms_Å": -3.78, "nearest_neighbours_Å": {"Pt": [2.01, 2.01, 2.01, 2.02]}, "nearest_other_guest_Å": 5.36, "bader_charge_e": -0.72, "largest_move_of_a_film_atom_Å": 0.55, "strain_energy_of_the_film_without_its_guests_on_the_structures_mesh_eV": 1.99, "wavenumbers_cm-1": "503 512 515", "it_and_its_neighbours_Å": "O 0.00 0.00 -3.78; Pt 1.19 1.40 -4.59; Pt 0.62 -1.73 -4.59; Pt -1.81 0.33 -4.60; Pt -0.03 0.01 -1.76; O 1.04 1.22 1.33"}}}, "barriers": {"rates": "By transition-state theory for one atom, at kT/h over the highest in free energy of the top and the two states, with no tunnelling or count of equivalent paths. Only that atom vibrates, harmonically and as in rev-vdW-DF2, with modes under 50 cm⁻¹ raised to that. At a top it has the two modes across its own motion.", "°C": [200, 300, 400], "from the face to the shallow state": {"route": "PET-MAD's route has 1 saddle.", "inward": {"barrier_eV": {"rev-vdW-DF2": 1.54, "RPBE": 1.44, "BEEF-vdW": 1.32, "r²SCAN+rVV10": 1.54, "range": "0.22 eV, 15% of their mean size"}, "rev-vdW-DF2_zero_point_change_to_the_top_eV": 0.0, "rev-vdW-DF2_prefactor_at_300_°C_per_s": "4.9e+12", "log10_rate_constant_per_s": {"rev-vdW-DF2": [-3.8, -0.9, 1.1], "RPBE": [-2.6, 0.0, 1.9], "BEEF-vdW": [-1.4, 1.1, 2.8], "r²SCAN+rVV10": [-3.8, -0.9, 1.1], "range": [2.4, 2.0, 1.7]}}, "outward": {"barrier_eV": {"rev-vdW-DF2": 0.15, "RPBE": 0.09, "BEEF-vdW": 0.11, "r²SCAN+rVV10": 0.22, "range": "0.13 eV, 91% of their mean size"}, "rev-vdW-DF2_zero_point_change_to_the_top_eV": -0.02, "rev-vdW-DF2_prefactor_at_300_°C_per_s": "7.2e+12", "log10_rate_constant_per_s": {"rev-vdW-DF2": [11.4, 11.7, 11.9], "RPBE": [12.0, 12.2, 12.3], "BEEF-vdW": [11.9, 12.1, 12.2], "r²SCAN+rVV10": [10.7, 11.1, 11.4], "range": [1.3, 1.1, 0.9]}}, "top_in_rev-vdW-DF2": {"depth_Å": -0.3, "height_over_the_clean_face's_outermost_atoms_Å": 0.13, "nearest_neighbours_Å": {"Pt": [1.92, 1.97, 1.98]}, "nearest_other_guest_Å": 3.87, "bader_charge_e": -0.77, "largest_move_of_a_film_atom_Å": 0.78, "strain_energy_of_the_film_without_its_guests_on_the_structures_mesh_eV": 1.91, "wavenumbers_cm-1": "608 642", "it_and_its_neighbours_Å": "O 0.00 0.00 0.13; Pt 1.80 -0.28 0.74; Pt -1.25 -1.52 0.06; Pt -0.65 1.87 0.12; O 3.59 -0.55 1.47"}, "minima_on_its_two_sides_in_rev-vdW-DF2": {"outer": {"is": "on the face", "depth_Å": -1.52, "eV_against_the_top_on_the_structures_mesh": -1.02}, "inner": {"is": "shallow", "depth_Å": 0.13, "eV_against_the_top_on_the_structures_mesh": -0.12}}}, "from the shallow state to the deep state": "Unknown, which doesn't show that it's high. On DFT's path whole planes of the film slid sideways."}, "run_times": ["rev-vdW-DF2 single points on a crystal at several volumes in VASP (1 atoms): 353 s on 16 vCPUs (Intel Xeon).", "RPBE single points on a crystal at several volumes in VASP (1 atoms): 21 s on 16 vCPUs (AMD EPYC).", "BEEF-vdW single points on a crystal at several volumes in VASP (1 atoms): 467 s on 16 vCPUs (AMD EPYC).", "r²SCAN+rVV10 single points on a crystal at several volumes in VASP (1 atoms): 132 s on 16 vCPUs (AMD EPYC).", "a search with the learned potential PET-MAD, 8 runs (42 to 44 atoms): 13 to 3,311 s each on 16 vCPUs (AMD EPYC, Intel Xeon).", "rev-vdW-DF2 relaxation of a slab in VASP, with the learned potential PET-MAD choosing the steps, 16 runs (42 to 44 atoms): 363 to 1,120 s each on 16 vCPUs (AMD EPYC, Intel Xeon).", "rev-vdW-DF2 single point on a slab in VASP, with Bader's charges by critic2, 7 runs (42 to 44 atoms): 353 to 805 s each on 16 vCPUs (AMD EPYC, Intel Xeon).", "RPBE, BEEF-vdW and r²SCAN+rVV10 single points on a slab in VASP, 5 runs (42 to 44 atoms): 2,023 to 3,833 s each on 16 vCPUs (AMD EPYC, Intel Xeon).", "rev-vdW-DF2 test for spin in VASP (42 atoms): 726 s on 16 vCPUs (Intel Xeon).", "rev-vdW-DF2 test for spin, force constants of a guest, and single point without it in VASP, 4 runs (44 atoms): 1,404 to 2,117 s each on 16 vCPUs (AMD EPYC, Intel Xeon).", "rev-vdW-DF2 search for a saddle in VASP, with the learned potential PET-MAD choosing the steps, 3 runs (44 atoms): 876 to 1,357 s each on 16 vCPUs (AMD EPYC, Intel Xeon).", "rev-vdW-DF2 relaxations from a saddle's two sides in VASP, with the learned potential PET-MAD choosing the steps, 2 runs (44 atoms): 1,823 to 2,551 s each on 16 vCPUs (AMD EPYC).", "rev-vdW-DF2 band between two minima in VASP, with the learned potential PET-MAD choosing the steps (44 atoms): 11,896 s on 32 vCPUs (AMD EPYC).", "rev-vdW-DF2 relaxation of a molecule, and its single points in four functionals, in VASP, 2 runs (2 to 3 atoms): 132 to 209 s each on 16 vCPUs (AMD EPYC)."]}